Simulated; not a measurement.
{"formula": "Mg4SnGe", "space_group": "R-3m", "property": "refractive index and optical absorption", "method": {"name": "r²SCAN by independent particles, moved to HSE06's gap, without excitons, local fields, phonons or spin–orbit coupling", "program": "dft", "known_error": "In our tests on 54 crystals with direct gaps over 1.2 eV, it missed the refractive index measured below the gap by 3% on average, while Abbe numbers were about a quarter too high, and absorption near the edge was often only half the measured."}, "notes": ["The remaining notes are on the crystal's structure and ground state.", "With spin–orbit coupling a gap in r²SCAN is usually too narrow, so it needn't be nearer the real one than the gap without."], "caution": "Some of these results are doubtful; see the notes after them.", "structure": {"cell": {"a": 4.647, "c": 22.73}, "sites": [["Mg", "6c", 0, 0, 0.1279], ["Mg", "6c", 0, 0, 0.3785], ["Sn", "3a", 0, 0, 0], ["Ge", "3b", 0, 0, 0.5]], "relaxed_in": "r²SCAN", "starting_structure": "a calculated one from the Alexandria database"}, "values": {"refractive_index_at_long_wavelengths": 3.82, "electronic_permittivity": 14.6, "refractive_index_at_589_nm": 5.17, "refractive_index_at_589_nm_by_polarisation": {"across c": 5.27, "along c": 4.95}, "birefringence_at_long_wavelengths": 0.023, "birefringence_at_589_nm": 0.318, "abbe_number": null, "onset_of_direct_absorption_at_1_per_μm_eV": 1.27, "onset_above_band_gap_eV": 1.0, "onset_of_direct_absorption_at_10_per_μm_eV": 2.24, "direct_absorption_at_589_nm_per_μm": 7.3, "efficiency_of_an_ideal_solar_cell_0.5_μm_thick_by_direct_absorption_percent": 1.8}, "ground_state": {"method": "r²SCAN", "program": "dft", "energy_above_hull_meV_per_atom": 18, "magnetic_order": "none"}, "notes_on_the_results": {"notes": ["Every transition is moved up by 0.05 eV, which makes the least direct gap 0.73 eV, as in HSE06. The band gap in HSE06 is 0.27 eV, and without phonons nothing is absorbed between the two.", "The transition across r²SCAN's least direct gap, at Γ, is weak: its Kane energy 2|p|²/m is 0.58 eV, as a mean over polarisations (0.87 across c and 0.00 along c). That is summed over the 2 transitions within about 0.03 eV of the lowest. The first transition at that point whose mean Kane energy is 1 eV or more lies 0.16 eV higher.", "Direct absorption that is under 1 per μm, but can still matter in a thick piece, begins at the least direct gap of 0.73 eV.", "Some polarisation reaches 1 per μm at 1.19 eV, and at 1.42 eV all of them do, a spread of 0.24 eV. By axis, it is first reached at 1.42 eV across c and 1.19 eV along c.", "Up to 8 eV, the mean ε₂, smoothed by 0.1 eV, has a peak of 61 at 2.9 eV.", "Light of 589 nm lies above the direct gap, so the index there is the real part of a complex one, which we haven't tested and which can change fast with the wavelength. The mean index rises by 1.5295 from 656 to 486 nm, for an Abbe number of 2.7, which doesn't count, since the crystal absorbs at or near those wavelengths.", "Sunlight (AM1.5G) offers 69.0 mA/cm² above the band gap of 0.27 eV, of which a film 500 nm thick on a mirror, with no reflection at its front, absorbs 41.0 by direct transitions. With only the radiative loss of a perfect absorber with that gap, a film's efficiency would be 1.8%. With so indirect a gap a real film also absorbs with a phonon's help, as silicon does, and could be far more efficient.", "Spin–orbit coupling, which is left out, narrows the least direct gap by 0.16 eV, and may move the onsets by as much. The absorption at 589 nm could then be much stronger. A solar cell's efficiency could be far from this one.", "The onsets share the error of HSE06's gap. In our tests on 27 semiconductors to which it gave under 1 eV, HSE06 missed the measured gap by 0.2 eV on average.", "The remaining notes are on the crystal's structure and ground state.", "In r²SCAN, a gap as narrow as this crystal's is often half the real one, or less."]}, "run_times": {"this_property": ["HSE06 single point with band energies, 2 runs (6 atoms, 108 k-points): 18 s (bands at 3 k-points) and 19 s (bands at 2 k-points) on 16 vCPUs (AMD EPYC).", "r²SCAN single point with independent-particle optics (6 atoms, 256 k-points, 61 bands, k·p interpolation between the k-points): 29 s on 4 vCPUs (AMD EPYC).", "r²SCAN single point with independent-particle optics (6 atoms, 256 k-points, 1 k-point for the optics, 10 empty bands): 8 s on 4 vCPUs (AMD EPYC).", "Together these used 12 vCPU-minutes."]}}